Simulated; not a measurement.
{"formula": "BaPdF5", "space_group": "P-1", "property": "dielectric response", "method": {"name": "r²SCAN perturbation theory, at 0 K", "program": "dft", "known_error": "In our tests against measurements, in r²SCAN, electronic permittivities under 5, in transition metals' compounds, were typically 10% off (4 crystals), and static ones under 20 were 4% off (85, mostly measured at room temperature)."}, "notes": ["In our tests on crystals that have gaps under 1.5 eV and no Pb or Bi, the electronic permittivity was up to 40% off.", "The indices and the reflectance, at normal incidence, hold well below the gap and above the vibrations, and the polarisability is by Clausius and Mossotti's relation. A single permittivity is a mean over directions, and the single index and the reflectance follow from the mean electronic permittivity. The principal indices are listed lowest first, and the birefringence is their spread.", "Tensors have x along a and y in the plane of a and b, and a Born tensor is that of the atom at its site's listed position, with a row for each direction of the field. An element's sites are numbered in the structure's order.", "The listed frequencies are harmonic, at Γ and transverse, with each degenerate set given once. Stability away from Γ wasn't calculated.", "The remaining notes are on the crystal's structure and ground state.", "In our tests on compounds of Rh, Ir, Pd, Pt or Au with oxygen or a halogen, the gap in r²SCAN was typically 30 to 50% narrower than HSE06's, which may itself be too wide."], "caution": "Some of these results are doubtful; see the notes after them.", "structure": {"cell": {"a": 4.837, "b": 5.243, "c": 9.15, "alpha": 94.94, "beta": 102, "gamma": 111.59}, "sites": [["Ba", "2i", 0.1953, 0.5022, 0.768], ["Pd", "1a", 0, 0, 0], ["Pd", "1f", 0.5, 0, 0.5], ["F", "2i", 0.1046, 0.7894, 0.5312], ["F", "2i", 0.2177, 0.4066, 0.0708], ["F", "2i", 0.2796, 0.0325, 0.8686], ["F", "2i", 0.3103, 0.0671, 0.3072], ["F", "2i", 0.4512, 0.6567, 0.3832]], "relaxed_in": "r²SCAN", "starting_structure": "a guess, made by putting other elements into another crystal's structure, and relaxing or resizing it with learned potentials"}, "values": {"static_permittivity": 8.58, "electronic_permittivity": 3.73, "ionic_permittivity": 4.85, "refractive_index": 1.93, "principal_refractive_indices": [1.67, 1.714, 2.337], "birefringence": 0.667, "reflectance_below_the_gap": 0.101, "electronic_polarisability_Å3_per_formula_unit": 11.8, "static_permittivity_tensor": [[7.37, 0.01, 0.89], [0.01, 8.08, -0.52], [0.89, -0.52, 10.3]], "electronic_permittivity_tensor": [[3.02, -0.08, 0.72], [-0.08, 2.99, -0.39], [0.72, -0.39, 5.18]], "born_charges_e": [{"site": "Ba", "mean": 2.79, "tensor": [[2.65, 0.01, -0.02], [-0.06, 2.85, 0.06], [-0.02, -0.05, 2.86]]}, {"site": "Pd1", "mean": 1.25, "tensor": [[1.48, 0.36, -1.13], [0.43, 2.01, 0.59], [-1.11, 0.28, 0.26]]}, {"site": "Pd2", "mean": 3.03, "tensor": [[2.83, -0.08, -0.04], [0.21, 3.08, 0.01], [0.32, -0.28, 3.18]]}, {"site": "F1", "mean": -0.92, "tensor": [[-1.1, -0.59, 0.08], [-0.52, -0.97, 0.15], [0.04, 0.11, -0.7]]}, {"site": "F2", "mean": -1.08, "tensor": [[-0.86, -0.08, -0.03], [-0.09, -1.44, -0.29], [-0.04, -0.24, -0.95]]}, {"site": "F3", "mean": -1.05, "tensor": [[-1.19, 0.07, 0.49], [0.03, -0.98, 0.07], [0.54, 0.05, -0.97]]}, {"site": "F4", "mean": -0.91, "tensor": [[-0.7, 0.11, -0.25], [-0.03, -0.89, 0.32], [-0.43, 0.66, -1.15]]}, {"site": "F5", "mean": -0.97, "tensor": [[-0.95, 0.33, 0.31], [0.35, -1.13, -0.61], [0.3, -0.52, -0.82]]}], "infrared_active_frequencies_cm-1": [69, 84, 95, 102, 109, 113, 201, 212, 239, 249, 251, 255, 272, 277, 299, 315, 509, 531, 561, 581, 600], "permittivity_that_each_adds": [0.35, 0.06, 1.17, 0.93, 0.97, 0.52, 0.01, 0.01, 0.14, 0.04, 0.03, 0.02, 0.02, 0.07, 0.03, 0.03, 0.11, 0.13, 0.09, 0.08, 0.05], "other_optical_frequencies_cm-1": [66, 70, 103, 111, 134, 146, 154, 175, 211, 238, 241, 252, 266, 448, 476, 501, 532, 552], "highest_polar_longitudinal_frequency_cm-1": 621}, "ground_state": {"method": "r²SCAN", "program": "dft", "energy_above_hull_meV_per_atom": 2, "magnetic_order": "none"}, "notes_on_the_results": {"notes": ["The k-mesh may be coarse for the vibrations. It wasn't refined further, since a small error in their forces would change the static permittivity by under 4%.", "The least direct gap is only 1.28 eV in r²SCAN, whose gaps are usually too narrow, so the electronic permittivity and the figures that grow with it may be too large. In our tests r²SCAN's ε∞ was 7% above measurement in GaAs, but 29% in Cu₂O, whose band edge has d states.", "Of the 4.85 that the ions add to the mean permittivity, 1.17 comes from the vibration at 95 cm⁻¹ (kinetic energy 46% Ba, 36% Pd and 18% F), 0.97 from that at 109 cm⁻¹ (49% Ba, 32% Pd and 19% F) and 0.93 from that at 102 cm⁻¹ (43% Pd, 37% Ba and 21% F). The lowest vibration that adds 0.1 or more is at 69 cm⁻¹ (46% Pd, 43% F and 10% Ba), and adds 0.35. The polar vibrations' mean frequency, weighted by what each adds and taken over inverse squares, is 106 cm⁻¹.", "The lowest optical vibration's kinetic energy is 88% Ba and 12% F, and the highest one's 70% F and 30% Pd.", "The structure's symmetry forbids piezoelectricity.", "The remaining notes are on the crystal's structure and ground state.", "An estimate puts this formula's other structure higher. It rests on a stored DFT result in the DFT code's r²SCAN+rVV10, shifted by a fit to the scale of the DFT code's r²SCAN. Only the shift depends on a structure that a learned potential relaxed."]}, "run_times": {"this_property": ["r²SCAN DFPT Γ-point phonons, permittivity and Born charges with their ground state (14 atoms, 120 k-points, further k-points of its own for the field's response): 6.5 min on 16 vCPUs (Intel Xeon)."]}}